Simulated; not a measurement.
{"formula": "AgAlSe2", "space_group": "I-42d", "property": "point defect", "of": {"defect": "interstitial Se"}, "method": {"name": "HSE06 supercell at one k-point, with the atoms held where r²SCAN left them after a search in PBEsol, and corrected for its size", "program": "VASP 6.6.1, with our DFT code for the band gap and the permittivities, and pydefect 0.10.1 for the correction", "known_error": "This sort of defect wasn't checked systematically, but donors' levels deeper than 0.1 eV were 0.3 eV from measured ones on average, and anion vacancies' 0.5 eV."}, "notes": ["Charges from +2 to −2 were calculated, in a supercell of 48 atoms whose images lie 11.0 Å apart. There, at one k-point, VASP relaxed 17 defect structures with PBEsol, and then, with r²SCAN, the best at each charge that the defect held. A relaxation stops, often at its first step in the second functional, once it is predicted to gain under 4 meV more in the first or 8 meV in the second, and that gain is counted. One that runs out of steps may have up to 50 meV left. The size correction (after Kumagai and Oba) uses a static permittivity of 8.2 to 8.6 by axis.", "VASP then ran HSE06 on six of the defect's structures and on the perfect cell, with the atoms held. Those are the states that were stable in r²SCAN or might become so, and the hybrid hasn't tested any other charge. The valence-band top is the perfect cell's highest level, moved by r²SCAN's step from its k-point to the true top, and the gap of 2.3 eV is HSE06's by our DFT code.", "Each charge's spin was chosen in PBEsol, at a k-point that splits degenerate levels, so a higher one may be the true one. Only a few of its possible places were calculated, so a lower one may have been missed. Only the nearest neighbours are listed, so longer bonds may be left out.", "The remaining notes are on the crystal's structure and ground state.", "r²SCAN puts Cu's and Ag's filled d levels too high, so such a compound's gap is typically 0.6 to 1.1 eV too narrow, and can close."], "caution": "Some of these results are doubtful; see the notes after them.", "structure": {"cell": {"a": 6.001, "c": 10.935}, "sites": [["Ag", "4a", 0, 0, 0], ["Al", "4b", 0, 0, 0.5], ["Se", "8d", 0.2875, 0.25, 0.125]], "relaxed_in": "r²SCAN", "starting_structure": "a measured one from the Crystallography Open Database"}, "values": {"host_band_gap_eV": 2.31, "stable_charges": [1, 0, -2], "transition_levels": [{"charges": "+1/0", "above_valence_band_eV": 0.3, "below_conduction_band_eV": 2.0}, {"charges": "0/-2", "above_valence_band_eV": 2.17, "below_conduction_band_eV": 0.14}]}, "ground_state": {"method": "r²SCAN", "program": "our DFT code", "energy_above_hull_meV_per_atom": 0, "magnetic_order": "none"}, "notes_on_the_results": {"notes": ["As the Fermi level rises through the gap, the defect's charge goes from +1 to 0, then −2. (+1/0) lies 0.30 eV above the valence-band top and 2.00 eV below the conduction-band bottom. (0/−2) lies 2.17 eV above the valence-band top and 0.14 eV below the conduction-band bottom. It takes more than one electron at once (negative U), and there the charge −1 lies 0.15 eV higher.", "Counting from the valence-band top, the study from r²SCAN's energies, in the same gap, has (+1/0) at 0.47 eV; (0/−2) at 2.06 eV.", "At a charge of −2, it has 2 Al at 2.45 Å and 2 Ag at 2.60 to 2.90 Å, and one Ag atom has moved 1.8 Å off its site. At a charge of 0, it has 1 Se at 2.40 Å, 2 Al at 2.49 to 2.64 Å and 1 Ag at 2.72 Å, and one Se atom has moved 1.2 Å away from it. At a charge of +1, with one unpaired electron and 45% of the atoms' spin on two Se, it has 1 Se at 2.37 Å, 2 Al at 2.55 to 2.69 Å and 1 Ag at 2.68 Å, and one Se atom has moved 1.2 Å away from it.", "So near the conduction-band bottom, and at so high a charge, (0/−2) may not lie in the gap at all, given the error of the correction for the cell's size."]}, "run_times": {"this_property": ["Our DFT code, r²SCAN single point (8 atoms, 75 k-points): 19 s on 4 vCPUs (Intel Xeon).", "Our DFT code, HSE06 single point with band energies (8 atoms, 75 k-points, bands at 2 k-points): 33 s on 16 vCPUs (Intel Xeon).", "Our DFT code, r²SCAN single point with band energies (8 atoms, 5×5×5 k-mesh, bands at 4 k-points): 10 s on 4 vCPUs (Intel Xeon).", "Our DFT code, r²SCAN DFPT Γ-point phonons, permittivity and Born charges with their ground state (8 atoms, 75 k-points, 672-point k-mesh for the field's response in a reduced basis): 12 min on 16 vCPUs (Intel Xeon).", "pydefect, finite-size charge corrections, 28 runs: 2 to 3 s each on 4 vCPUs (AMD EPYC), summing to 67 s.", "Its runs, timed or not, include those on the perfect crystal, and the semilocal search for the defect's structures."]}}